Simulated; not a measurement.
{"formula": "LaMgPdGe2", "space_group": "I-4m2", "property": "Bader charges", "method": {"name": "r²SCAN, with Bader's analysis of the density", "program": "our DFT code", "known_error": "In our tests on over 100 crystals, our DFT code's and VASP's mean charges of an element differed by 0.01 e in the median, and by about 0.3 e at most, in perchlorates, where our DFT code's match a calculation with all the electrons."}, "notes": ["A Bader charge is not an oxidation state: in a salt it's usually smaller, and in an alloy it also counts how the atoms share the space.", "Our own script averages the atoms' charges, and gives any maximum of the density on a bond between two like atoms of a non-metal or metalloid to those atoms.", "Electrons between the atoms, as in an electride, count as an atom's unless the density has a maximum there."], "values": {"mean_charges_e": {"La": 1.5, "Mg": 1.58, "Pd": -0.9, "Ge": -1.08}, "mean_basin_volumes_Å3": {"La": 22.6, "Mg": 6.0, "Pd": 23.5, "Ge": 24.6}}, "structure": {"cell": {"a": 4.265, "c": 11.148}, "sites": [["La", "2a", 0, 0, 0], ["Mg", "2c", 0, 0.5, 0.25], ["Pd", "2d", 0, 0.5, 0.75], ["Ge", "4e", 0, 0, 0.3882]], "relaxed_in": "r²SCAN", "starting_structure": "a calculated one from the Open Quantum Materials Database"}, "ground_state": {"method": "r²SCAN", "program": "our DFT code", "energy_above_hull_meV_per_atom": 0, "magnetic_order": "none"}, "run_times": {"this_property": ["Our DFT code, r²SCAN single point with Bader charges (5 atoms, 864 k-points): 25 s on 4 vCPUs (AMD EPYC)."]}}